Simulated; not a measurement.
{"formula": "Al", "space_group": "Fm-3m", "property": "relaxed structure and ground state", "method": {"name": "PBE+D3", "program": "dft", "in_general": "The crystal is relaxed with density functional theory in a plane-wave PAW code, using PBE+D3, with spin. That is PBE, a GGA functional, with the D3(BJ) correction for dispersion forces. DFT starts from a learned potential's guess (PET-MAD or PET-OMat) where that lies near the starting structure, and from the starting structure too where the guess goes far. A few collinear magnetic orders are tried wherever a moment survives, and the relaxation keeps the starting symmetry unless such an order lowers it. All this is at 0 K, for perfectly ordered crystals, without zero-point energy, spin–orbit coupling or a Hubbard U."}, "structure": {"cell": {"a": 3.981}, "sites": [["Al", "4a", 0, 0, 0]], "relaxed_in": "PBE+D3", "starting_structure": "a measured one from the Crystallography Open Database", "before_relaxation": {"space_group": "Fm-3m", "cell": {"a": 4.05}, "sites": [["Al", "4a", 0, 0, 0]]}}, "values": {"volume_Å3_per_atom": 15.77, "density_g_per_cm3": 2.84, "formation_energy_eV_per_atom": 0.0, "band_gap_eV": 0.0, "magnetic_order": "none"}, "measured": ["Measured at 298 K: a = 4.050 Å (Straumanis, Journal of Applied Physics, 1949; COD 9012002). The relaxed volume is 5.0% smaller."], "notes_on_the_results": {"notes": ["Relaxed Al: space group Fm-3m, 1 atom in the primitive cell, 15.77 Å³ per atom, 2.84 g/cm³", "Neighbours: Al has 12 Al at 2.81 Å [cuboctahedron].", "Formation energy: 0.000 eV per atom, from fcc Al (space group Fm-3m).", "Magnetism: no moments survive from a start with parallel spins.", "Band gap (PBE+D3): none, so it is a metal. The density of states at the Fermi level, averaged over about 0.1 eV, is 0.39 per eV per atom."]}, "run_times": {"this_calculation": ["PBE+D3 single point (1 atom, 8×8×8 k-mesh, spin-polarised): 1 s on 4 vCPUs (Intel Xeon).", "PBE+D3 relaxation, 2 runs (1 atom, 3 steps): 2 s (18×18×18 k-mesh) and 4 s (24×24×24 k-mesh) on 4 vCPUs.", "PBE+D3 single point with band energies (1 atom, 14×14×14 k-mesh, bands at 376 k-points): 2 s on 4 vCPUs (AMD EPYC).", "s-dftd3, D3 dispersion energies at several volumes (1 atom): 1 s on 4 vCPUs (AMD EPYC).", "Together these used 40 vCPU-seconds."]}}